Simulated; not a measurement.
{"formula": "Y6PTe3Se2", "space_group": "C2/m", "property": "plasma frequency and Fermi velocity", "method": {"name": "r²SCAN+rVV10", "program": "The DFT code and BoltzTraP2 26.3.1", "known_error": "In our tests on 28 metals, its plasma frequencies missed the measured ones by 13% in the median and were mostly too high, most of all in the magnets Fe and FeSn, at 1.7 and 2.6 times the measured."}, "notes": ["BoltzTraP2 interpolated the bands from 205 irreducible k-points. The sums over the Fermi surface are at 300 K, without spin–orbit coupling. The plasma frequency is Drude's, unscreened. All electrons are taken to have one mean free path λ, which isn't calculated. Correlations that make electrons heavier are left out."], "structure": {"cell": {"a": 7.204, "b": 12.487, "c": 7.372, "beta": 108.99}, "sites": [["Y", "4i", 0.2433, 0, 0.7841], ["Y", "8j", 0.2289, 0.1581, 0.2128], ["P", "2a", 0, 0, 0], ["Te", "2d", 0, 0.5, 0.5], ["Te", "4h", 0, 0.1714, 0.5], ["Se", "4g", 0, 0.3342, 0]], "relaxed_in": "r²SCAN+rVV10", "starting_structure": "a calculated one from the Alexandria database"}, "values": {"plasma_frequency_eV": 2.85, "rms_fermi_velocity_1e5_m_per_s": 4.58, "resistivity_times_mean_free_path_1e-16_ohm_m2": 29.1, "lowest_plasma_frequency_eV": 1.86, "highest_plasma_frequency_eV": 3.25, "resistivity_times_mean_free_path_along_best_axis_1e-16_ohm_m2": 22.7, "resistivity_times_mean_free_path_along_worst_axis_1e-16_ohm_m2": 59.6}, "ground_state": {"method": "r²SCAN+rVV10", "program": "dft", "energy_above_hull_meV_per_atom": 9, "magnetic_order": "none"}, "notes_on_the_results": {"notes": ["The plasma frequency is 3.25 eV at 5° from a, 3.22 along b and 1.86 at 5° from the normal to the ab plane, with a root mean square of 2.85. On their own k-mesh, these sums have 0.39 states per eV and atom at the Fermi level.", "The resistivity times λ is 22.7 × 10⁻¹⁶ Ω m² along b, 23.7 at 4° from a and 59.6 at 4° from the normal to the ab plane, with a harmonic mean of 29.1."]}, "run_times": {"this_property": ["r²SCAN+rVV10 single point with band energies, 3 runs (12 atoms, 160 k-points): from 18 s (bands at 88 k-points) to 24 s (bands at 320 k-points) on 16 vCPUs (AMD EPYC), summing to 63 s.", "BoltzTraP2, band interpolation and Boltzmann transport, 2 runs (12 atoms, 5 bands): 3 s (88 irreducible k-points) and 4 s (205 irreducible k-points) on 4 vCPUs (AMD EPYC).", "Together these used 17 vCPU-minutes."]}}